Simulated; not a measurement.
{"formula": "Mn3TiS6", "space_group": "R3", "property": "magnetic ground state among collinear orders", "method": {"name": "r²SCAN", "program": "dft", "known_error": "On metals of V to Ni other than oxides and halides in our tests, it told rightly whether a magnet has a net moment or is an antiferromagnet in 82 of 96, made strong magnets' net moments 14% too large on average, and gave moments to 13 of 22 that have no magnetic order. Its competing phases and elements may have used one too. Put on one zero, their energies agreed within 0.13 meV per atom in nine of ten, but about one magnetic run in fifty ended in another state."}, "notes": ["The moments are spins alone, and a site's is that within a sphere whose radius is about 0.4 of its atom's shortest bond.", "A label such as Mn1 counts that element's sites, in the structure's order.", "The polarisation is averaged over about 0.1 eV.", "Without a U, r²SCAN can turn an insulating sulfide or selenide with moments into a metal, as r²SCAN did GaV₄S₈ in our tests, though most such metals had no gap in HSE06 either.", "r²SCAN can give a metal moments that are too large, or that the real one lacks, and can choose the wrong order."], "caution": "Some of these results are doubtful; see the notes after them.", "values": {"magnetic_order": "ferromagnetic", "kind_of_order_is_decided_in_this_method": false, "net_moment_μB_per_formula_unit": 13.0, "magnetisation_T": 0.83, "site_moments_μB": {"Mn1": 3.67, "Mn2": 4.09, "Mn3": 4.01, "Ti": 0.41, "S2": -0.04}, "spin_polarisation_at_fermi_level_percent": 100, "whole_band_gap_of_the_insulating_spin_eV": 1.35, "list_of_orders": [{"order": "parallel spins", "energy_meV_per_magnetic_atom": 0}, {"order": "spins opposed in all of the Mn1–Mn2 pairs at 3.21 Å, none of the Mn2–Mn3 pairs at 3.58 Å, all of the Mn1–Mn3 pairs at 4.47 Å and none at 4.57 Å (0.1 μB on Ti)", "energy_meV_per_magnetic_atom": 10.3}, {"order": "spins opposed in all of the Mn1–Mn2 pairs at 3.21 Å, all of the Mn2–Mn3 pairs at 3.58 Å, none of the Mn1–Mn3 pairs at 4.47 Å and none at 4.57 Å (0.1 μB on Ti)", "energy_meV_per_magnetic_atom": 14.3}, {"order": "spins opposed in all of the Mn3–Ti pairs at 3.21 Å, none of the Mn1–Mn2 pairs at 3.21 Å, none of the Mn2–Mn3 pairs at 3.58 Å, none of the Mn1–Mn3 pairs at 4.47 Å and all at 4.57 Å (0.2 μB on Ti)", "energy_meV_per_magnetic_atom": 37}]}, "structure": {"cell": {"a": 6.145, "c": 16.817}, "sites": [["Mn", "3a", 0, 0, 0], ["Mn", "3a", 0, 0, 0.1911], ["Mn", "3a", 0, 0, 0.495], ["Ti", "3a", 0, 0, 0.6857], ["S", "9b", -0.007, 0.3097, 0.0898], ["S", "9b", 0.015, 0.697, 0.5919]], "relaxed_in": "r²SCAN", "starting_structure": "a calculated one from the Alexandria database"}, "ground_state": {"method": "r²SCAN", "program": "dft", "energy_above_hull_meV_per_atom": 61}, "notes_on_the_results": {"notes": ["By their coarse meshes of k-points, the list's energies can be several meV off.", "The magnetic order is undecided, since the lowest states are too close to rank with confidence. One of them has a net moment of 3.0 μB per formula unit, and the values are for another.", "This is the lowest state found from 32 collinear starts. The list's distances and energies, per Mn or Ti atom, are from rougher runs with fewer k-points, on the structure relaxed from parallel spins. With the two compared states relaxed and with the full k-points, the best other state (spins opposed in all of the Mn1–Mn2 pairs at 3.21 Å, all of Mn2–Mn3 at 3.58 Å, none of Mn1–Mn3 at 4.47 Å and none at 4.57 Å) lies 1.6 meV per Mn or Ti atom higher. The list leaves out further states, from +17.3 up.", "The Mn and Ti ions lie on a symmetry axis and, by a rough count from the net moment, may have their d level partly filled, and no run started from a Jahn–Teller distortion that alternates from ion to ion. So r²SCAN could have missed a gap that needs such a distortion, or an order of the orbitals or charges.", "It is a half-metal, with its gap in the minority spin."]}}